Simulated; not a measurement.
{"formula": "PtC10N2H10Cl2", "space_group": "P-1", "property": "electric field gradients and quadrupole couplings", "method": {"name": "r²SCAN+rVV10", "program": "dft", "known_error": "In our tests on 74 crystals, 83 quadrupole couplings of various elements lay typically 10% from the measured ones, and within 25% four times in five, though small ones can be far off."}, "notes": ["The gradients are for atoms at rest. Vzz is the tensor's principal value of largest size. A coupling is the size of eQVzz/h, for the isotope's tabulated quadrupole moment Q (Stone, IAEA, INDC(NDS)-0833, 2021). A site's number counts its element's sites in the structure's order.", "Spin–orbit coupling is left out, which can move the gradients at and beside Pt. In our tests it moved some heavy elements' by next to nothing, and Bi's in Bi₂Se₃ by over half.", "Our tests had no ²H, and no ¹⁴N in a molecule. Where water or a CH₃, NH₃ or NH₄ group turns, a measured coupling is an average, and can be far smaller.", "The remaining notes are on the crystal's structure and ground state.", "In a crystal of molecules, the gap in r²SCAN+rVV10 was typically 35 to 45% narrower than by G₀W₀ in our tests.", "With spin–orbit coupling a gap in r²SCAN+rVV10 is usually too narrow, so it needn't be nearer the real one than the gap without."], "caution": "Some of these results are doubtful; see the notes after them.", "structure": {"cell": {"a": 5.429, "b": 6.758, "c": 7.6, "alpha": 80.54, "beta": 85.25, "gamma": 90.87}, "sites": [["N", "2i", 0.2397, 0.8594, 0.8495], ["H", "2i", 0.0413, 0.9263, 0.6293], ["H", "2i", 0.2313, 0.3874, 0.1209], ["H", "2i", 0.2882, 0.3914, 0.4444], ["H", "2i", 0.3345, 0.7671, 0.4294], ["H", "2i", 0.458, 0.7778, 0.0586], ["Pt", "1a", 0, 0, 0], ["C", "2i", 0.2056, 0.855, 0.6767], ["C", "2i", 0.3706, 0.766, 0.5677], ["C", "2i", 0.3886, 0.3192, 0.1829], ["C", "2i", 0.422, 0.3226, 0.3613], ["C", "2i", 0.4391, 0.7727, 0.9189], ["Cl", "2i", 0.0564, 0.2887, 0.7894]], "relaxed_in": "r²SCAN+rVV10", "starting_structure": "a measured one from the Crystallography Open Database"}, "values": {"sites": {"N": {"Vzz_1e21_V_per_m2": -3.47, "asymmetry": 0.09, "isotope": "14N", "quadrupole_coupling_size_MHz": 1.72, "highest_NQR_line_MHz": 1.33}, "H1": {"Vzz_1e21_V_per_m2": 2.88, "asymmetry": 0.09, "isotope": "2H", "quadrupole_coupling_size_MHz": 0.199, "highest_NQR_line_MHz": 0.154}, "H2": {"Vzz_1e21_V_per_m2": 2.81, "asymmetry": 0.04, "isotope": "2H", "quadrupole_coupling_size_MHz": 0.194, "highest_NQR_line_MHz": 0.148}, "H3": {"Vzz_1e21_V_per_m2": 2.82, "asymmetry": 0.04, "isotope": "2H", "quadrupole_coupling_size_MHz": 0.195, "highest_NQR_line_MHz": 0.148}, "H4": {"Vzz_1e21_V_per_m2": 2.81, "asymmetry": 0.06, "isotope": "2H", "quadrupole_coupling_size_MHz": 0.194, "highest_NQR_line_MHz": 0.149}, "H5": {"Vzz_1e21_V_per_m2": 2.83, "asymmetry": 0.07, "isotope": "2H", "quadrupole_coupling_size_MHz": 0.195, "highest_NQR_line_MHz": 0.15}, "Pt": {"Vzz_1e21_V_per_m2": null}, "C1": {"Vzz_1e21_V_per_m2": -2.82, "asymmetry": 0.8}, "C2": {"Vzz_1e21_V_per_m2": 3.07, "asymmetry": 0.09}, "C3": {"Vzz_1e21_V_per_m2": 3.31, "asymmetry": 0.14}, "C4": {"Vzz_1e21_V_per_m2": 3.92, "asymmetry": 0.03}, "C5": {"Vzz_1e21_V_per_m2": -3.02, "asymmetry": 0.9}, "Cl": {"Vzz_1e21_V_per_m2": 20.7, "asymmetry": 0.12, "Vzz_axis": "towards a neighbouring Pt", "isotope": "35Cl", "quadrupole_coupling_size_MHz": 41.0, "highest_NQR_line_MHz": 20.5}}}, "ground_state": {"method": "r²SCAN+rVV10", "program": "dft", "energy_above_hull_meV_per_atom": 236, "magnetic_order": "none"}, "notes_on_the_results": {"notes": ["In 10²¹ V/m², Vzz comes out as −10.4 (asymmetry 0.17) at Pt. That isn't given as a value, since it's what is left of large parts that cancel, on which our codes have disagreed.", "By Löwdin's projections, Cl's p orbital along the axis of Vzz holds 1.61 electrons, and the two across it 1.96 each on average. These counts move charge from anions to cations, so they compare only between sites with like neighbours, and to about 0.03 electron. In our tests such counts followed large changes of a gradient, but not always those of about 10%.", "Where the asymmetry is near 1, Vzz's sign and axis say little."]}, "run_times": {"this_property": ["r²SCAN+rVV10 single point with electric field gradients (25 atoms, 150 k-points): 12 s on 16 vCPUs (AMD EPYC).", "r²SCAN+rVV10 single point (25 atoms, 150 k-points): 13 s on 16 vCPUs (AMD EPYC).", "Together these used 6.7 vCPU-minutes."]}}